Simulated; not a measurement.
{"formula": "LaIr3", "space_group": "R-3m", "property": "relaxed structure and ground state", "method": {"name": "rVV10", "program": "VASP 6.6.1", "in_general": "The crystal is relaxed with density functional theory in VASP, a plane-wave PAW code, using rVV10, a nonlocal van der Waals functional, with spin. DFT starts from a learned potential's guess (PET-MAD or PET-OMat) where that lies near the starting structure, and from the starting structure too where the guess goes far. A few collinear magnetic orders are tried wherever a moment survives, and the relaxation keeps the starting symmetry unless such an order lowers it. All this is at 0 K, for perfectly ordered crystals, without zero-point energy, spin–orbit coupling or a Hubbard U. VASP gives the energies, forces and stresses, and our own optimiser moves the atoms and the cell, with the stress corrected for the finite cutoff."}, "structure": {"cell": {"a": 5.471, "c": 26.982}, "sites": [["La", "3a", 0, 0, 0], ["La", "6c", 0, 0, 0.1397], ["Ir", "3b", 0, 0, 0.5], ["Ir", "6c", 0, 0, 0.3317], ["Ir", "18h", 0.1646, 0.8354, 0.4137]], "relaxed_in": "rVV10", "starting_structure": "a calculated one from the Materials Project", "before_relaxation": {"space_group": "R-3m", "cell": {"a": 5.393, "c": 26.583}, "sites": [["La", "3a", 0, 0, 0], ["La", "6c", 0, 0, 0.1396], ["Ir", "3b", 0, 0, 0.5], ["Ir", "6c", 0, 0, 0.3313], ["Ir", "18h", 0.1641, 0.8359, 0.4134]]}}, "values": {"volume_Å3_per_atom": 19.43, "density_g_per_cm3": 15.29, "formation_energy_eV_per_atom": -0.545, "band_gap_eV": 0.0, "magnetic_order": "none"}, "notes_on_the_results": {"notes": ["Relaxed LaIr₃: space group R-3m, 12 atoms in the primitive cell, 19.43 Å³ per atom, 15.29 g/cm³", "Neighbours: La1 has 18 Ir (6 at 3.16 and 12 at 3.49 Å) and 2 La at 3.77 Å. La2 has 12 Ir (6 at 3.17, 3 at 3.24 and 3 at 3.45 Å) and 4 La (3 at 3.48 and 1 at 3.77 Å). Ir1 has 6 Ir at 2.80 Å and 6 La at 3.24 Å [icosahedron]. Ir2 has 9 Ir (3 at 2.66, 3 at 2.71 and 3 at 3.16 Å) and 3 La at 3.16 Å. Ir3 has 7 Ir at 2.66 to 2.80 Å and 5 La (2 at 3.17, 1 at 3.45 and 2 at 3.49 Å) [icosahedron].", "Formation energy: −0.545 eV per atom, from double hcp La (space group P6_3/mmc) and fcc Ir (space group Fm-3m).", "Magnetism: no moments. No lower state came from starting with parallel or opposed spins.", "Band gap (rVV10): none, so it is a metal. The density of states at the Fermi level, averaged over about 0.1 eV, is 0.99 per eV per atom."]}, "run_times": {"this_calculation": ["VASP, rVV10 single point, 13 runs (12 atoms): from 82 s (25 k-points, spin-polarised, light settings) to 5.5 min (108 k-points, spin-polarised, light settings) on 16 vCPUs, summing to 40 min.", "The learned potential PET-OMat, finite-difference Hessian to precondition DFT's relaxation (12 atoms): 8 s on 4 vCPUs (Intel Xeon).", "VASP, rVV10 relaxation (12 atoms, 108 k-points, 4 steps): 5.8 min on 16 vCPUs (Intel Xeon).", "VASP, rVV10 single point with band energies (12 atoms, 196 k-points, bands at 68 k-points): 6.3 min on 16 vCPUs (Intel Xeon).", "Together these used 14 vCPU-hours."]}}